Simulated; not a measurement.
{"material": "amorphous SiO₂/largely crystalline HfO₂ with an oxide layer of 50% B and 50% In", "family": "dipole layers between amorphous silica and largely crystalline hafnia", "design": {"dopant": "B", "codopant": "In", "share": 50}, "added_cations_1e14_per_cm2": {"B": 3.63, "In": 3.63}, "method": "Learned potentials made this structure. NEP89 quenched the two films, and PET-MAD relaxed them, and then, with every mass set to 25 u, melted the middle of the stack at 5000 K, held it at 3200 K for 4.5 ps, cooled it to 1400 K in 9 ps and then to 100 K, and relaxed it. r²SCAN at 500 eV (PAW, Γ point, dipole correction) then relaxed it for up to 12 steps, towards 0.12 eV/Å. Atoms tagged 0 stayed where the potentials put them, and those tagged 2 moved as one body. The undoped stacks' and crystalline oxides' values were calculated beforehand in the DFT code, with the same PAW files. A threshold shift is the vacuum step of a blank, which is the same stack with a layer of HfO₂, less this stack's.", "check_against_measurements": "This method missed its check: for six elements, differences between mean shifts were 0.32 V off, where 0.25 was allowed and predicting no change gives 0.44. That supports a large change's direction, and not its size. The other quantities are unchecked. No measured shift was compared for B. No measured shift was compared for In.", "limits": "There is no silicon channel, gate metal or fixed charge, and the layer was put at the interface by hand. The potentials have no explicit long-range electrostatics. PET-MAD's energies favour large dipoles more than r²SCAN's do, so it probably exaggerates differences between layers. The slab's free faces can set its gap. The melt's height is fixed by an assumed volume for each oxide, which the added thickness mostly repeats.", "note": "This is one small glass. Its step scatters from glass to glass by 0.6 to 1.2 V, depending on the layer, so only the mean of many is a prediction. A state's shares are as the DFT code divides it among the atoms, and another division would give other shares.", "zero_of_the_shifts": "The blank only adds HfO₂ to HfO₂, which should shift nothing, yet its vacuum step lies 0.26 ± 0.05 V from that of the stack with no layer, for an unknown cause. So the zero of these shifts is unsure by about that much, and those from the blank were mostly more negative than the measured ones. This layer's mean shift is negative from the blank and positive from the stack with no layer, so the calculation doesn't show which way it moves a threshold.", "threshold_shift_of_all_cells_V": {"mean": -0.071, "standard_error": 0.074, "cells": 126, "mean_from_the_stack_with_no_layer": 0.189}, "r2SCAN": {"vacuum_step_hafnia_less_silica_eV": -1.708, "slab_gap_eV": 3.671, "highest_filled_state_shares": {"Si": 0.0, "O": 0.95, "Hf": 0.05, "B": 0.0, "In": 0.0}, "lowest_empty_state_shares": {"Si": 0.01, "O": 0.55, "Hf": 0.14, "B": 0.02, "In": 0.29}, "threshold_shift_V": 0.304, "largest_force_left_eV_per_angstrom": 0.111, "dopants": {"B": {"effective_coordination_number": 2.71, "oxygen_bond_angstrom": 1.351, "share_of_its_oxygens_on_Si": 0.2, "share_of_its_oxygens_on_Hf": 0.8}, "In": {"effective_coordination_number": 4.28, "oxygen_bond_angstrom": 2.1, "share_of_its_oxygens_on_Si": 0.31, "share_of_its_oxygens_on_Hf": 0.69}}, "Si_O_Si_bridges": 44, "oxygens_on_one_Si": 9, "O_O_bonds": 0}, "structure_from_the_learned_potentials": {"cell_angstrom": [10.5, 10.5, 29.0], "elements": "Si O Si O O Si Si O Si O O O O Si O Si O O O O Si O Si O O Si Si Si O O O O Si O O Si O O O Si O O O Si O Si O O O O O O O Si Si O O O O O O O Si Si Si O Si O O Si O O O Hf O O O Hf Hf O Hf O O O O O O O O O O Hf O O O Hf O O O Hf O O O O O Hf O O O Hf O Hf O Hf Hf O Hf O O O O O Hf Hf O Hf Hf O O O Hf O Hf Hf O O Hf O O O Hf O Hf Hf O O O O O O B B In B O In O In O In O O O B", "tags": "00001100011011111111101000011110101011010100110101001100111000000000110012211121221212212221111111212211222122122122121112221111221221122122211111111111111111111111", "positions_angstrom": [[4.75, 7.036, 8.75], [2.42, 5.132, 6.004], [0.911, 1.338, 6.269], [9.968, 1.146, 5.5], [8.322, 0.698, 12.123], [7.325, 5.656, 9.439], [4.015, 5.354, 6.382], [6.361, 6.863, 8.96], [9.177, 10.267, 5.933], [10.063, 8.051, 9.76], [5.635, 0.976, 12.135], [8.077, 5.046, 8.103], [2.067, 3.599, 12.586], [4.287, 0.377, 11.097], [6.396, 4.805, 10.487], [9.028, 7.589, 10.882], [3.112, 4.24, 10.294], [1.645, 7.67, 12.889], [4.524, 0.832, 9.527], [2.017, 8.814, 9.581], [1.77, 4.681, 9.501], [4.184, 5.686, 7.991], [6.327, 8.645, 11.715], [8.884, 2.545, 8.215], [4.571, 6.675, 5.594], [6.017, 2.934, 6.357], [1.333, 4.062, 6.598], [7.087, 1.486, 11.47], [3.347, 9.877, 12.102], [7.744, 8.589, 11.002], [5.298, 9.432, 10.816], [9.097, 10.41, 7.573], [0.562, 3.91, 12.059], [2.568, 8.235, 5.613], [3.319, 1.708, 11.442], [8.727, 3.839, 7.241], [0.349, 0.006, 12.294], [7.024, 1.262, 9.881], [7.56, 3.459, 6.152], [0.25, 6.823, 13.27], [10.188, 4.301, 6.604], [7.246, 2.98, 11.973], [1.618, 2.688, 5.763], [0.97, 7.788, 8.966], [1.494, 6.259, 9.233], [9.873, 1.065, 11.669], [4.386, 8.223, 7.69], [10.127, 2.597, 12.235], [6.209, 0.022, 7.609], [9.854, 0.948, 10.047], [0.701, 8.116, 7.431], [10.209, 9.089, 5.412], [0.543, 4.211, 10.465], [3.326, 3.304, 11.604], [6.171, 10.5, 5.979], [0.667, 1.459, 7.869], [8.509, 6.14, 10.426], [4.72, 3.761, 12.268], [4.218, 6.969, 10.253], [5.818, 1.536, 5.517], [7.659, 10.104, 5.403], [1.819, 3.884, 8.119], [4.148, 8.184, 6.067], [5.887, 1.155, 8.718], [1.2, 8.951, 6.127], [4.926, 4.071, 5.964], [9.696, 1.158, 8.459], [5.078, 9.391, 5.477], [0.161, 5.236, 12.905], [6.247, 4.262, 12.014], [1.77, 10.483, 6.139], [5.759, 2.565, 7.927], [4.817, 5.337, 18.657], [4.383, 2.451, 23.173], [0.383, 9.454, 21.585], [6.859, 4.254, 19.931], [10.242, 1.777, 15.041], [0.593, 7.914, 16.476], [7.049, 7.701, 22.07], [6.057, 7.431, 15.033], [4.386, 5.95, 23.172], [3.24, 0.702, 23.595], [1.693, 1.42, 17.482], [5.682, 7.699, 23.542], [1.608, 7.546, 20.031], [0.385, 5.953, 21.584], [5.633, 9.453, 21.586], [9.602, 7.538, 12.383], [0.43, 4.201, 23.539], [8.159, 2.451, 21.781], [8.161, 5.951, 21.779], [6.126, 4.192, 15.227], [7.465, 7.598, 19.78], [4.743, 7.891, 17.004], [3.231, 2.574, 18.751], [6.966, 5.94, 18.786], [10.448, 7.034, 14.837], [6.847, 10.248, 18.669], [8.489, 4.201, 23.592], [0.38, 6.014, 19.339], [5.63, 2.452, 21.586], [3.241, 7.702, 23.594], [8.532, 3.613, 15.184], [1.96, 9.157, 17.847], [0.38, 2.45, 21.582], [9.635, 2.45, 23.169], [3.239, 4.202, 23.597], [7.081, 7.598, 17.206], [5.681, 4.2, 23.542], [9.638, 9.45, 23.173], [1.113, 9.822, 15.591], [9.634, 5.95, 23.17], [0.433, 0.702, 23.541], [6.281, 0.899, 17.232], [1.798, 4.201, 22.068], [2.911, 9.452, 21.782], [5.293, 0.482, 14.197], [5.634, 5.95, 21.585], [9.004, 5.316, 18.736], [10.108, 2.567, 18.134], [1.474, 4.314, 19.898], [8.492, 0.703, 23.597], [4.385, 9.451, 23.171], [7.048, 0.701, 22.071], [5.846, 2.129, 15.152], [0.884, 9.347, 19.502], [8.27, 8.915, 18.381], [4.005, 0.682, 17.455], [2.908, 2.452, 21.784], [2.912, 5.95, 21.782], [4.986, 3.551, 19.507], [5.681, 0.703, 23.544], [1.798, 0.7, 22.067], [3.366, 9.392, 16.406], [1.401, 6.11, 17.583], [8.16, 9.452, 21.788], [1.8, 7.701, 22.068], [1.723, 0.635, 20.011], [8.491, 7.698, 23.596], [0.432, 7.702, 23.54], [7.047, 4.201, 22.068], [4.403, 4.831, 15.713], [10.195, 0.605, 16.822], [1.12, 2.439, 19.354], [9.329, 9.284, 16.572], [5.932, 2.622, 18.14], [5.908, 7.28, 12.582], [9.797, 10.393, 18.802], [8.203, 1.401, 16.84], [6.361, 9.279, 13.384], [6.109, 7.919, 13.792], [9.366, 2.69, 14.994], [1.71, 9.88, 13.564], [5.986, 7.773, 16.404], [5.685, 9.986, 15.869], [2.882, 8.038, 11.22], [6.601, 4.92, 13.449], [8.408, 3.501, 17.617], [3.452, 0.021, 14.658], [3.443, 6.066, 17.001], [10.108, 7.815, 18.511], [2.54, 7.658, 15.771], [7.019, 4.868, 16.94], [3.02, 1.528, 17.842]]}, "structure_after_r2SCAN": {"cell_angstrom": [10.5, 10.5, 29.0], "elements": "Si O Si O O Si Si O Si O O O O Si O Si O O O O Si O Si O O Si Si Si O O O O Si O O Si O O O Si O O O Si O Si O O O O O O O Si Si O O O O O O O Si Si Si O Si O O Si O O O Hf O O O Hf Hf O Hf O O O O O O O O O O Hf O O O Hf O O O Hf O O O O O Hf O O O Hf O Hf O Hf Hf O Hf O O O O O Hf Hf O Hf Hf O O O Hf O Hf Hf O O Hf O O O Hf O Hf Hf O O O O O O B B In B O In O In O In O O O B", "tags": "00001100011011111111101000011110101011010100110101001100111000000000110012211121221212212221111111212211222122122122121112221111221221122122211111111111111111111111", "positions_angstrom": [[4.75, 7.036, 8.75], [2.42, 5.132, 6.004], [0.911, 1.338, 6.269], [9.968, 1.146, 5.5], [8.368, 0.74, 12.126], [7.318, 5.651, 9.423], [4.015, 5.354, 6.382], [6.361, 6.863, 8.96], [9.177, 10.267, 5.933], [10.073, 7.962, 9.765], [5.705, 1.001, 12.083], [8.077, 5.046, 8.103], [2.122, 3.639, 12.586], [4.33, 0.396, 11.089], [6.357, 4.779, 10.411], [9.036, 7.549, 10.895], [3.157, 4.221, 10.28], [1.666, 7.714, 12.84], [4.522, 0.868, 9.526], [1.984, 8.852, 9.567], [1.822, 4.695, 9.492], [4.184, 5.686, 7.991], [6.396, 8.665, 11.647], [8.884, 2.545, 8.215], [4.571, 6.675, 5.594], [6.017, 2.934, 6.357], [1.333, 4.062, 6.598], [7.151, 1.497, 11.401], [3.362, 9.863, 11.992], [7.807, 8.611, 10.924], [5.356, 9.466, 10.788], [9.097, 10.41, 7.573], [0.617, 3.955, 12.061], [2.568, 8.235, 5.613], [3.381, 1.724, 11.501], [8.727, 3.839, 7.241], [0.387, 0.061, 12.343], [7.071, 1.22, 9.83], [7.56, 3.459, 6.152], [0.305, 6.866, 13.261], [10.188, 4.301, 6.604], [7.299, 2.999, 11.863], [1.618, 2.688, 5.763], [0.97, 7.788, 8.966], [1.57, 6.28, 9.229], [9.921, 1.101, 11.671], [4.386, 8.223, 7.69], [10.175, 2.641, 12.233], [6.209, 0.022, 7.609], [9.878, 0.965, 10.053], [0.701, 8.116, 7.431], [10.209, 9.089, 5.412], [0.594, 4.266, 10.474], [3.384, 3.324, 11.614], [6.171, 10.5, 5.979], [0.667, 1.459, 7.869], [8.462, 6.112, 10.472], [4.778, 3.801, 12.273], [4.241, 6.989, 10.257], [5.818, 1.536, 5.517], [7.659, 10.104, 5.403], [1.819, 3.884, 8.119], [4.148, 8.184, 6.067], [5.887, 1.155, 8.718], [1.2, 8.951, 6.127], [4.926, 4.071, 5.964], [9.696, 1.158, 8.459], [5.078, 9.391, 5.477], [0.224, 5.272, 12.918], [6.299, 4.276, 11.951], [1.77, 10.483, 6.139], [5.759, 2.565, 7.927], [5.226, 5.416, 18.576], [4.859, 2.521, 23.025], [0.859, 9.524, 21.437], [7.299, 4.291, 19.778], [10.603, 1.916, 14.976], [0.934, 8.001, 16.379], [7.525, 7.77, 21.923], [6.436, 7.466, 14.955], [4.862, 6.019, 23.024], [3.716, 0.771, 23.447], [2.093, 1.517, 17.355], [6.158, 7.769, 23.395], [2.047, 7.624, 19.886], [0.861, 6.023, 21.437], [6.11, 9.523, 21.439], [9.594, 7.525, 12.405], [0.906, 4.27, 23.392], [8.635, 2.52, 21.634], [8.638, 6.021, 21.632], [6.506, 4.243, 15.165], [7.882, 7.685, 19.686], [5.089, 7.952, 16.879], [3.651, 2.652, 18.623], [7.348, 6.033, 18.688], [10.617, 7.092, 14.844], [7.267, 10.369, 18.593], [8.966, 4.271, 23.445], [0.8, 6.097, 19.218], [6.107, 2.522, 21.438], [3.718, 7.772, 23.446], [8.803, 3.669, 15.031], [2.348, 9.243, 17.71], [0.856, 2.52, 21.434], [10.111, 2.52, 23.022], [3.715, 4.271, 23.45], [7.431, 7.709, 17.137], [6.157, 4.27, 23.394], [10.114, 9.52, 23.025], [1.452, 9.926, 15.502], [10.11, 6.02, 23.022], [0.909, 0.772, 23.394], [6.657, 0.977, 17.134], [2.274, 4.271, 21.921], [3.388, 9.522, 21.635], [5.645, 0.553, 14.154], [6.11, 6.02, 21.437], [9.418, 5.416, 18.636], [10.499, 2.649, 18.036], [1.904, 4.393, 19.751], [8.968, 0.773, 23.449], [4.861, 9.521, 23.024], [7.524, 0.771, 21.924], [6.206, 2.193, 15.113], [1.307, 9.428, 19.369], [8.666, 9.014, 18.297], [4.394, 0.755, 17.324], [3.385, 2.522, 21.636], [3.388, 6.02, 21.635], [5.384, 3.627, 19.403], [6.158, 0.772, 23.396], [2.274, 0.77, 21.92], [3.732, 9.459, 16.27], [1.783, 6.21, 17.451], [8.636, 9.521, 21.641], [2.276, 7.771, 21.921], [2.164, 0.712, 19.87], [8.967, 7.768, 23.449], [0.908, 7.772, 23.393], [7.524, 4.271, 21.921], [4.776, 4.854, 15.67], [10.561, 0.723, 16.732], [1.534, 2.519, 19.227], [9.692, 9.394, 16.497], [6.317, 2.705, 18.024], [6.012, 7.302, 12.53], [10.197, 10.489, 18.716], [8.579, 1.507, 16.76], [6.549, 9.299, 13.293], [6.336, 7.937, 13.714], [9.682, 2.784, 14.88], [1.902, 10.011, 13.487], [6.352, 7.851, 16.307], [6.077, 10.028, 15.794], [2.855, 8.021, 11.17], [6.772, 4.95, 13.339], [8.753, 3.572, 17.613], [3.806, 0.083, 14.524], [3.806, 6.149, 16.863], [10.506, 7.907, 18.424], [2.868, 7.753, 15.611], [7.416, 4.969, 16.856], [3.422, 1.61, 17.714]]}, "run_times": ["melt and quench of 2 cells with the learned potential PET-MAD, 64 runs (164 atoms): 2,041 to 6,182 s each on 4 vCPUs (AMD EPYC, Intel Xeon).", "r²SCAN relaxation, 128 runs (164 atoms): 115 to 1,090 s each on 16 vCPUs (AMD EPYC, Intel Xeon).", "HSE06 single point, 4 runs (164 atoms): 442 to 849 s each on 16 vCPUs (AMD EPYC, Intel Xeon)."]}